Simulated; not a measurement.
{"material": "amorphous Al₅₀Hf₂₅La₂₀Si₅ oxide", "family": "amorphous high-κ oxides", "design": {"base": "Al", "second": "Hf", "second_percent": 25, "third": "La", "third_percent": 20, "fourth": "Si", "fourth_percent": 5, "nitrogen": 0}, "nominal_atomic_percent": {"Al": 18.87, "Hf": 9.43, "La": 7.55, "O": 62.26, "Si": 1.89}, "method": "One cell of this glass, which learned potentials quenched from the melt and DFT then relaxed. One cell's values scatter about the glass's. Springs kept the hot anions from pairing. So fast a quench leaves more disorder than a real glass has, and the composition may really crystallise or unmix. VASP then calculated the cells in r²SCAN+rVV10 at one k-point, without spin. A cell counts as relaxed if no force is over 0.15 eV/Å. A learned potential proposes how the ions follow a strain or a field, and directions in which it slides are pinned. That can leave one cell's modulus a fifth too high. The moduli are Voigt's averages, an upper bound. Neighbours are counted within 1.32 times the cation's usual distance to its three nearest anions, and their means are over the cations. The mean bond length averages each kind of bond's median. The formation energy is from the elements' crystals and molecules, whose runs had their own cutoff and k-meshes, with no correction. The electrons' responses are plain r²SCAN's. The spectrum is of independent electrons on a finer mesh, with the empty bands raised by HSE06's shift. Tauc's line is fitted where α is 30,000 to 200,000 per cm, and no gap is given where it ends well below the cells' lowest transitions. The index is at 633 nm, from ε∞ in a finite field, with that spectrum's dispersion.", "check_against_measurements": {"summary": "Against measurements on dense films and bulk glasses of oxides and oxynitrides, this method's mean error, and its root-mean-square error in a change, were: density 1% low and 5% (45 cases); Young's modulus 18% low and 21% (29 cases); index 1% high and 3% (34 cases); dielectric constant κ 3% low and 37% (76 cases); Tauc gap 13% low and 23% (31 cases, and 1 with no value). Over amorphous materials of all sorts, they were 1% high and 2% for 50 bond lengths, and 1% high and 13% for 53 coordination numbers. No formation energy or thermal conductivity was compared.", "properties": {"density": {"bar": "met", "least_change_taken_as_resolved": "12%"}, "Young's modulus": {"bar": "missed, with an error in a change of 21% (23% among films), against a bar of 11% and 64% for predicting no change", "least_change_taken_as_resolved": "26%"}, "refractive index": {"bar": "missed, with an error in a change of 4.1% among films, against a bar of 3.5% and 19% for predicting no change", "least_change_taken_as_resolved": "7%"}, "dielectric constant κ": {"bar": "missed, with an error in a change of 37% (45% among films), against a bar of 15% and 90% for predicting no change", "least_change_taken_as_resolved": "57%"}, "Tauc gap": {"bar": "missed, with an error in a change of 23%, against a bar of 9% and 39% for predicting no change", "least_change_taken_as_resolved": "26%"}, "mean bond length": {"bar": "missed, with an error in a change of 2.7% among films, against a bar of 2% and 22% for predicting no change", "least_change_taken_as_resolved": "4%"}, "mean coordination number": {"bar": "missed, with an error in a change of 13% (15% among films), against a bar of 10% and 69% for predicting no change", "least_change_taken_as_resolved": "17%"}}}, "atoms_in_the_cell": {"Al": 20, "Hf": 10, "La": 8, "O": 64, "Si": 1}, "density_g_per_cm3": 5.462, "youngs_modulus_gpa": 119.47, "mean_coordination": 5.487, "mean_bond_length_angstrom": 2.063, "formation_energy_ev_per_atom": -3.447, "bulk_modulus_gpa": 110.91, "shear_modulus_gpa": 45.238, "failures": [], "structure_from_the_learned_potential": {"cubic_cell_side_angstrom": 11.121, "positions_angstrom": {"Al": [[7.141, 3.613, 10.242], [4.454, 6.697, 2.328], [10.645, 3.366, 9.001], [3.543, 2.789, 3.535], [7.273, 5.486, 2.022], [5.11, 1.841, 10.862], [8.098, 1.723, 1.283], [1.218, 7.179, 5.168], [6.024, 0.123, 2.272], [5.003, 4.918, 9.035], [3.045, 1.408, 1.472], [10.206, 6.1, 6.872], [6.227, 8.382, 0.706], [6.118, 9.086, 4.577], [3.622, 8.4, 4.165], [7.83, 10.216, 10.741], [5.08, 9.883, 9.513], [9.072, 7.452, 0.875], [4.449, 10.619, 6.581], [11.101, 6.136, 9.538]], "Hf": [[2.977, 7.619, 10.88], [9.572, 3.99, 3.713], [9.78, 4.476, 0.631], [3.125, 6.681, 7.763], [6.774, 1.631, 4.784], [7.989, 3.992, 7.506], [6.739, 0.717, 7.989], [9.893, 1.27, 6.165], [1.84, 5.186, 2.881], [0.194, 9.011, 7.754]], "La": [[2.209, 0.393, 9.25], [2.608, 4.127, 10.688], [10.669, 10.087, 0.67], [6.918, 7.647, 7.712], [1.679, 11.009, 4.863], [9.303, 7.404, 4.034], [5.551, 5.087, 4.843], [1.549, 3.664, 6.556]], "O": [[4.939, 6.682, 6.877], [0.744, 10.191, 2.84], [2.076, 8.646, 4.998], [6.634, 10.058, 1.114], [4.296, 6.471, 9.598], [7.915, 10.757, 9.077], [5.543, 5.359, 2.465], [0.272, 4.262, 10.477], [5.172, 2.82, 4.157], [6.989, 2.576, 8.619], [4.787, 0.988, 1.36], [10.935, 4.953, 8.087], [9.202, 5.778, 2.156], [6.246, 10.713, 3.943], [2.877, 0.099, 7.006], [7.145, 1.433, 2.71], [7.725, 4.927, 3.782], [5.45, 0.915, 6.287], [3.362, 9.586, 2.851], [2.968, 3.264, 1.879], [7.405, 8.317, 5.46], [1.013, 2.431, 8.673], [10.775, 7.583, 5.958], [0.356, 10.084, 9.402], [2.035, 8.377, 7.717], [5.37, 7.904, 3.502], [7.626, 4.65, 0.508], [10.806, 10.577, 6.484], [8.893, 8.829, 10.88], [5.159, 3.665, 10.291], [2.095, 11.119, 0.911], [8.938, 2.261, 4.601], [1.904, 6.003, 6.315], [6.912, 3.453, 6.0], [2.86, 5.957, 1.232], [8.436, 5.928, 6.947], [10.088, 6.41, 10.962], [6.339, 8.819, 10.11], [2.669, 4.044, 4.407], [5.506, 9.864, 7.804], [8.835, 0.319, 0.539], [4.627, 7.785, 0.957], [6.736, 5.096, 8.779], [9.246, 2.905, 1.821], [1.693, 8.6, 0.955], [3.231, 1.923, 10.791], [3.508, 9.341, 9.96], [0.629, 6.545, 3.662], [2.886, 1.197, 3.315], [9.673, 2.711, 7.524], [3.322, 6.624, 3.72], [1.722, 6.492, 9.669], [6.878, 2.1, 0.079], [10.31, 4.896, 5.362], [9.755, 8.443, 2.173], [5.192, 0.537, 9.597], [9.039, 3.676, 9.837], [7.942, 0.657, 6.326], [10.369, 7.343, 8.393], [7.334, 7.209, 1.359], [0.498, 1.925, 5.399], [3.482, 4.544, 8.121], [4.542, 9.344, 5.403], [0.145, 4.245, 2.366]], "Si": [[2.065, 9.839, 1.965]]}}, "structure_relaxed_by_dft": {"cubic_cell_side_angstrom": 11.091, "positions_angstrom": {"Al": [[7.117, 3.615, 10.2], [4.433, 6.663, 2.314], [10.624, 3.35, 8.985], [3.545, 2.786, 3.526], [7.242, 5.46, 2.02], [5.101, 1.842, 10.833], [8.07, 1.72, 1.276], [1.201, 7.155, 5.142], [5.99, 0.11, 2.273], [4.999, 4.909, 8.975], [3.035, 1.413, 1.467], [10.179, 6.091, 6.851], [6.215, 8.352, 0.698], [6.09, 9.051, 4.587], [3.607, 8.373, 4.149], [7.814, 10.188, 10.698], [5.074, 9.852, 9.485], [9.047, 7.416, 0.895], [4.434, 10.604, 6.56], [11.064, 6.118, 9.512]], "Hf": [[2.965, 7.593, 10.855], [9.555, 3.978, 3.693], [9.759, 4.461, 0.629], [3.103, 6.677, 7.747], [6.769, 1.637, 4.765], [8.009, 3.983, 7.49], [6.715, 0.719, 7.956], [9.865, 1.262, 6.134], [1.845, 5.158, 2.867], [0.184, 8.994, 7.733]], "La": [[2.219, 0.382, 9.235], [2.608, 4.12, 10.612], [10.632, 10.052, 0.676], [6.932, 7.634, 7.741], [1.67, 10.98, 4.855], [9.253, 7.378, 4.043], [5.542, 5.081, 4.843], [1.545, 3.652, 6.555]], "O": [[4.936, 6.652, 6.88], [0.748, 10.181, 2.834], [2.055, 8.62, 4.964], [6.599, 10.036, 1.087], [4.272, 6.435, 9.577], [7.884, 10.7, 9.03], [5.513, 5.319, 2.448], [0.276, 4.273, 10.445], [5.168, 2.814, 4.151], [6.985, 2.575, 8.582], [4.774, 0.998, 1.358], [10.884, 4.938, 8.072], [9.186, 5.758, 2.146], [6.226, 10.673, 3.941], [2.867, 0.125, 6.989], [7.122, 1.417, 2.7], [7.706, 4.941, 3.776], [5.433, 0.932, 6.273], [3.374, 9.554, 2.821], [2.944, 3.265, 1.879], [7.384, 8.303, 5.479], [1.041, 2.437, 8.689], [10.737, 7.573, 5.941], [0.352, 10.065, 9.388], [2.036, 8.388, 7.69], [5.356, 7.853, 3.517], [7.609, 4.641, 0.5], [10.774, 10.543, 6.45], [8.86, 8.792, 10.867], [5.144, 3.649, 10.232], [2.083, 0.008, 0.898], [8.918, 2.248, 4.575], [1.869, 5.998, 6.313], [6.915, 3.454, 5.986], [2.847, 5.945, 1.215], [8.407, 5.932, 6.936], [10.052, 6.394, 10.93], [6.326, 8.764, 10.065], [2.685, 4.04, 4.413], [5.491, 9.84, 7.774], [8.811, 0.327, 0.519], [4.615, 7.761, 0.955], [6.741, 5.082, 8.767], [9.21, 2.897, 1.828], [1.675, 8.572, 0.955], [3.227, 1.925, 10.762], [3.503, 9.311, 9.937], [0.611, 6.495, 3.651], [2.889, 1.194, 3.309], [9.677, 2.683, 7.51], [3.295, 6.603, 3.703], [1.714, 6.48, 9.618], [6.861, 2.101, 0.069], [10.261, 4.883, 5.369], [9.725, 8.418, 2.185], [5.174, 0.537, 9.568], [9.022, 3.651, 9.813], [7.925, 0.65, 6.303], [10.333, 7.329, 8.371], [7.308, 7.183, 1.373], [0.506, 1.931, 5.381], [3.471, 4.523, 8.078], [4.507, 9.329, 5.385], [0.146, 4.215, 2.355]], "Si": [[2.064, 9.816, 1.954]]}}, "run_times": ["melt and quench on the learned potential PET-MAD-S 1.6 (with VASP's single points, to correct its pressure), 6 runs (98 to 103 atoms): 7,025 to 8,636 s each on 4 vCPUs (AMD EPYC).", "r²SCAN+rVV10 relaxation in VASP, 6 runs (98 to 103 atoms): 303 to 943 s each on 16 vCPUs (AMD EPYC, Intel Xeon).", "r²SCAN response to a field in VASP, 4 runs (98 to 101 atoms): 1,638 to 3,107 s each on 16 vCPUs (AMD EPYC).", "r²SCAN+rVV10 force constants in VASP, 4 runs (98 to 101 atoms): 673 to 964 s each on 16 vCPUs (AMD EPYC).", "r²SCAN+rVV10 elastic constants in VASP, 6 runs (98 to 103 atoms): 1,077 to 3,898 s each on 16 vCPUs (AMD EPYC, Intel Xeon).", "HSE06 levels in VASP, 4 runs (98 to 101 atoms): 144 to 383 s each on 16 vCPUs (AMD EPYC, Intel Xeon).", "r²SCAN optical spectrum in VASP, 4 runs (98 to 101 atoms): 629 to 1,798 s each on 16 vCPUs (AMD EPYC, Intel Xeon)."]}